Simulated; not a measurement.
{"formula": "C10H8O8Zn", "space_group": "C2/c", "property": "orbital make-up of the electronic states", "method": {"name": "r²SCAN+rVV10, with Löwdin's projections of the states", "program": "our DFT code", "known_error": "In our tests on 61 crystals, our DFT code and VASP agreed within 0.05 eV on a centre and 1 point on a share nine times in ten, but another choice of orbitals often changes a share by 10 to 60% of itself, and typically moves a centre by 0.1 eV, or by 0.3 for an early metal's d and 0.7 for a metal's p."}, "notes": ["Our DFT code projects the states on free atoms' orbitals, made orthogonal by Löwdin's method, and our own script averages over energy, so counts and shares are approximate.", "A shell's centre is the mean energy of the middle 80% of its filled states, over all its element's atoms, and its marks are the means around their 10% and 90% points. Its count includes its share of the bonds, so a formally empty shell has one too.", "In our tests against measurement (in arXiv:1505.05245 and arXiv:2007.11150), r²SCAN put the d states of Zn and Cd 1.6 to 3.2 eV too high.", "Energies are from the valence-band top, and states are counted down to −12 eV, or −17 for Zn 3d. A shell may have gaps between its marks, so its centre is a mean and needn't be a level. Weight in a distant band can pull a mark far out, and the centre too.", "The shares of the highest filled and the lowest empty state are means over any states that are degenerate with them. Those within 0.3 eV can differ, since a flatter band nearby can outweigh that state.", "The rest of the states lies in shells that aren't named, such as most elements' outer s, or in no orbital, as between the atoms. Most metals' empty p shells aren't projected on, so their neighbours' counts and shares take in part of that weight.", "The remaining notes are on the crystal's structure and ground state.", "The gap in r²SCAN+rVV10 is typically 20 to 30% too narrow, by our tests."], "caution": "Some of these results are doubtful; see the notes after them.", "values": {"filled_shells": {"Zn 3d": {"electrons_per_atom": 9.9, "centre_eV": -5.46, "lower_mark_eV": -7.2, "upper_mark_eV": -3.6}, "H 1s": {"electrons_per_atom": 0.5, "centre_eV": -7.55, "lower_mark_eV": -10.1, "upper_mark_eV": -5.0}, "C 2p": {"electrons_per_atom": 2.4, "centre_eV": -5.53, "lower_mark_eV": -10.0, "upper_mark_eV": -1.5}, "O 2p": {"electrons_per_atom": 4.7, "centre_eV": -5.04, "lower_mark_eV": -9.1, "upper_mark_eV": -2.0}}, "shares_within_0.3_eV_of_the_valence_band_top_percent": {"C 2p": 89, "O 2p": 10, "the rest": 1}, "shares_within_0.3_eV_of_the_conduction_band_bottom_percent": {"C 2p": 66, "O 2p": 30, "H 1s": 1, "the rest": 3}, "shares_of_the_highest_filled_state_percent": {"C 2p": 90, "O 2p": 9, "the rest": 1}, "shares_of_the_lowest_empty_state_percent": {"C 2p": 64, "O 2p": 33, "the rest": 3}}, "structure": {"cell": {"a": 15.095, "b": 5.841, "c": 11.788, "beta": 100.93}, "sites": [["Zn", "4e", 0, 0.1604, 0.25], ["H", "8f", 0.0134, 0.5138, 0.1192], ["H", "8f", 0.0382, 0.2925, 0.0562], ["H", "8f", 0.1314, 0.1011, 0.6041], ["H", "8f", 0.2207, 0.2785, 0.2], ["C", "8f", 0.0985, 0.187, 0.8671], ["C", "8f", 0.1736, 0.3469, 0.8874], ["C", "8f", 0.1978, 0.0431, 0.5962], ["C", "8f", 0.2444, 0.152, 0.1464], ["C", "8f", 0.2453, 0.3504, 0.4654], ["O", "8f", 0.0274, 0.2272, 0.9063], ["O", "8f", 0.04, 0.3581, 0.1335], ["O", "8f", 0.109, 0.0099, 0.8083], ["O", "8f", 0.1666, 0.4668, 0.4558]], "relaxed_in": "r²SCAN+rVV10", "starting_structure": "a measured one from the Crystallography Open Database"}, "ground_state": {"method": "r²SCAN+rVV10", "program": "our DFT code", "energy_above_hull_meV_per_atom": 200, "magnetic_order": "none"}, "notes_on_the_results": {"notes": ["What a shell has below the lowest energy that is counted, as in the 2s bands of N, O and F, is left out, so its count can be short. That limit may run through a band here, so the marks and centres of H 1s may depend on it."]}, "run_times": {"this_property": ["Our DFT code, r²SCAN+rVV10 single point with density of states (54 atoms, 75 k-points, 500-point k-mesh for the density of states): 93 s on 16 vCPUs (AMD EPYC)."]}}